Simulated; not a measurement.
{"formula": "Rb2TbBiSe4", "space_group": "P2/m", "property": "effective masses", "method": {"name": "r²SCAN+rVV10 without spin–orbit coupling or phonons, as the bare bands' conductivity masses, averaged over each edge's carriers at 300 K", "program": "Our DFT code and BoltzTraP2 26.3.1", "known_error": "Without spin–orbit coupling, masses in compounds of Tl, Pb, Bi, Po or At can be far off, and in our tests on two lead chalcogenides were about four times the measured ones or more."}, "notes": ["A carrier's mass is the harmonic mean over directions.", "The distance to the next band is the least at one k-point, among the states within 0.1 eV of the edge.", "Spin–orbit coupling on its heavy atoms can change the masses markedly.", "Real 4f levels, which are left out, can lie within the gap, and then take the place of a band edge.", "Coordinates of k are in the reciprocal axes of the conventional cell.", "The remaining notes are on the crystal's structure and ground state.", "Tb is calculated as trivalent, with its 4f electrons held in the core, so their moment and levels are left out. Its PAW file is pslibrary's, regenerated with an added f projector that was set by agreement with VASP.", "Without spin–orbit coupling, the gap in r²SCAN+rVV10 of a compound of Pb, Bi or Po can be far wider than the real one, as it is in PbTe and Bi₂Te₃."], "values": {"electron_mass_mₑ": 0.37, "electron_masses_by_direction_mₑ": {"along b": 0.19, "at 6° from the normal to the bc plane": 0.46, "at 6° from c": 1.4}, "electron_density_of_states_mass_mₑ": 0.49, "effective_density_of_conduction_states_at_300_K_per_cm3": 8.6e+18, "conduction_bottom_at": "zone-boundary point k = (0, 0, 0.5)", "distance_to_the_next_conduction_band_eV": 0.59, "hole_mass_mₑ": 0.86, "hole_masses_by_direction_mₑ": {"along a": 0.36, "along b": 2.1, "normal to the ab plane": 5.2}, "hole_density_of_states_mass_mₑ": 1.6, "effective_density_of_valence_states_at_300_K_per_cm3": 5.3e+19, "valence_top_at": "zone-boundary point k = (0, 0.5, 0.5)", "distance_to_the_next_valence_band_eV": 0.28}, "structure": {"cell": {"a": 7.394, "b": 4.243, "c": 8.263, "beta": 107.12}, "sites": [["Rb", "1a", 0, 0, 0], ["Rb", "1e", 0.5, 0.5, 0], ["Tb", "1f", 0, 0.5, 0.5], ["Bi", "1g", 0.5, 0, 0.5], ["Se", "2m", 0.2275, 0, 0.6994], ["Se", "2n", 0.2595, 0.5, 0.2972]], "relaxed_in": "r²SCAN+rVV10", "starting_structure": "a calculated one from the Alexandria database"}, "ground_state": {"method": "r²SCAN+rVV10", "program": "our DFT code", "energy_above_hull_meV_per_atom": 0, "magnetic_order_without_4f_moments": "none"}, "run_times": {"this_property": ["Our DFT code, r²SCAN+rVV10 single point with band energies (8 atoms, 36 k-points, bands at 64 k-points): 25 s on 4 vCPUs (Intel Xeon).", "Our DFT code, r²SCAN+rVV10 single point with band energies, 5 runs (8 atoms, 36 k-points): from 11 s (bands at 266 k-points) to 15 s (bands at 320 k-points) on 16 vCPUs (Intel Xeon), summing to 69 s.", "BoltzTraP2, band interpolation and Boltzmann transport (8 atoms, 5 bands, 691 irreducible k-points): 31 s on 4 vCPUs (AMD EPYC).", "Together these used 22 vCPU-minutes."]}}